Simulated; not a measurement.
{"formula": "C7H8BBrO3", "space_group": "P-1", "property": "orbital make-up of the electronic states", "method": {"name": "r²SCAN+rVV10, with Löwdin's projections of the states", "program": "our DFT code", "known_error": "In our tests on 61 crystals, our DFT code and VASP agreed within 0.05 eV on a centre and 1 point on a share nine times in ten, but another choice of orbitals often changes a share by 10 to 60% of itself, and typically moves a centre by 0.1 eV, or by 0.3 for an early metal's d and 0.7 for a metal's p."}, "notes": ["Our DFT code projects the states on free atoms' orbitals, made orthogonal by Löwdin's method, and our own script averages over energy, so counts and shares are approximate.", "A shell's centre is the mean energy of the middle 80% of its filled states, over all its element's atoms, and its marks are the means around their 10% and 90% points. Its count includes its share of the bonds, so a formally empty shell has one too.", "What a shell has below the lowest energy that is counted, as in the 2s bands of N, O and F, is left out, so its count can be short.", "Energies are from the valence-band top, and states are counted down to −12 eV. A shell may have gaps between its marks, so its centre is a mean and needn't be a level. Weight in a distant band can pull a mark far out, and the centre too.", "The shares of the highest filled and the lowest empty state are means over any states that are degenerate with them. Those within 0.3 eV can differ, since a flatter band nearby can outweigh that state.", "The rest of the states lies in shells that aren't named, such as most elements' outer s, or in no orbital, as between the atoms.", "These states are calculated without spin–orbit coupling, which would split Br 4p.", "The remaining notes are on the crystal's structure and ground state.", "In a crystal of molecules, the gap in r²SCAN+rVV10 was typically 35 to 45% narrower than by G₀W₀ in our tests."], "structure": {"cell": {"a": 7.395, "b": 7.8, "c": 8.143, "alpha": 69.29, "beta": 70.87, "gamma": 87.76}, "sites": [["C", "2i", 0.0064, 0.2521, 0.321], ["C", "2i", 0.0578, 0.7446, 0.3716], ["C", "2i", 0.067, 0.2203, 0.4753], ["C", "2i", 0.0658, 0.2206, 0.0263], ["C", "2i", 0.1727, 0.6853, 0.6786], ["C", "2i", 0.2349, 0.681, 0.3723], ["C", "2i", 0.2937, 0.6514, 0.5242], ["H", "2i", 0.0139, 0.7693, 0.2515], ["H", "2i", 0.0617, 0.8756, 0.9191], ["H", "2i", 0.0332, 0.3595, 0.9552], ["H", "2i", 0.1836, 0.181, 0.929], ["H", "2i", 0.2229, 0.6662, 0.7943], ["H", "2i", 0.343, 0.1291, 0.2391], ["H", "2i", 0.4343, 0.6076, 0.523], ["H", "2i", 0.4168, 0.0401, 0.6492], ["B", "2i", 0.2617, 0.1398, 0.487], ["O", "2i", 0.1314, 0.2157, 0.1744], ["O", "2i", 0.3008, 0.105, 0.6469], ["O", "2i", 0.3924, 0.1024, 0.3416], ["Br", "2i", 0.4024, 0.6384, 0.158]], "relaxed_in": "r²SCAN+rVV10", "starting_structure": "a measured one from the Crystallography Open Database"}, "values": {"filled_shells": {"C 2p": {"electrons_per_atom": 2.8, "centre_eV": -4.91, "lower_mark_eV": -9.2, "upper_mark_eV": -1.1}, "H 1s": {"electrons_per_atom": 0.6, "centre_eV": -5.95, "lower_mark_eV": -9.4, "upper_mark_eV": -3.1}, "B 2p": {"electrons_per_atom": 1.3, "centre_eV": -5.37, "lower_mark_eV": -8.9, "upper_mark_eV": -2.9}, "O 2p": {"electrons_per_atom": 4.7, "centre_eV": -4.74, "lower_mark_eV": -8.6, "upper_mark_eV": -2.1}, "Br 4p": {"electrons_per_atom": 5.0, "centre_eV": -2.5, "lower_mark_eV": -5.5, "upper_mark_eV": -1.3}}, "shares_within_0.3_eV_of_the_valence_band_top_percent": {"C 2p": 60, "O 2p": 20, "Br 4p": 17, "H 1s": 2, "the rest": 1}, "shares_within_0.3_eV_of_the_conduction_band_bottom_percent": {"C 2p": 73, "B 2p": 13, "O 2p": 7, "H 1s": 1, "Br 4p": 1, "the rest": 6}, "shares_of_the_highest_filled_state_percent": {"C 2p": 63, "O 2p": 22, "Br 4p": 11, "H 1s": 2, "the rest": 1}, "shares_of_the_lowest_empty_state_percent": {"C 2p": 70, "B 2p": 15, "O 2p": 7, "H 1s": 1, "the rest": 6}}, "ground_state": {"method": "r²SCAN+rVV10", "program": "our DFT code", "energy_above_hull_meV_per_atom": 222, "magnetic_order": "none"}, "notes_on_the_results": {"notes": ["The remaining notes are on the crystal's structure and ground state.", "Its volume ends 6% smaller than in the measured structure from which it began. The calculation leaves out thermal and zero-point expansion."]}, "run_times": {"this_property": ["Our DFT code, r²SCAN+rVV10 single point with density of states (40 atoms, 4×4×4 k-mesh, 8×8×8 k-mesh for the density of states): 50 s on 16 vCPUs (AMD EPYC)."]}}